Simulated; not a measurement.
{"formula": "Ge3TeSe2", "space_group": "P3m1", "property": "Bader charges", "method": {"name": "r²SCAN+rVV10, with Bader's analysis of the density", "program": "our DFT code", "known_error": "In our tests on over 100 crystals, our DFT code's and VASP's mean charges of an element differed by 0.01 e in the median, and by about 0.3 e at most, in perchlorates, where our DFT code's match a calculation with all the electrons."}, "notes": ["Sites are numbered by element in the order of the structure's list, and are given only where an element's atoms differ by 0.05 e or more.", "A Bader charge is not an oxidation state: in a salt it's usually smaller, and in an alloy it also counts how the atoms share the space.", "Our own script averages the atoms' charges, and gives any maximum of the density on a bond between two like atoms of a non-metal or metalloid to those atoms.", "The values leave out spin–orbit coupling.", "The remaining notes are on the crystal's structure and ground state.", "Without spin–orbit coupling, a narrow gap in r²SCAN+rVV10 of a compound of Sb, Te, Hg or Tl can be too wide as well as too narrow.", "With spin–orbit coupling a gap in r²SCAN+rVV10 is usually too narrow, so it needn't be nearer the real one than the gap without."], "structure": {"cell": {"a": 4.007, "c": 10.456}, "sites": [["Ge", "1a", 0, 0, 0], ["Ge", "1b", "1/3", "2/3", 0.323], ["Ge", "1c", "2/3", "1/3", 0.6801], ["Te", "1a", 0, 0, 0.4702], ["Se", "1b", "1/3", "2/3", 0.8038], ["Se", "1c", "2/3", "1/3", 0.1246]], "relaxed_in": "r²SCAN+rVV10", "starting_structure": "a calculated one from the Open Quantum Materials Database"}, "values": {"mean_charges_e": {"Ge": 0.59, "Te": -0.41, "Se": -0.68}, "charges_of_unlike_sites_e": {"Ge1": 0.68, "Ge2": 0.47, "Ge3": 0.61}, "mean_basin_volumes_Å3": {"Ge": 19.5, "Te": 31.9, "Se": 27.4}}, "ground_state": {"method": "r²SCAN+rVV10", "program": "our DFT code", "energy_above_hull_meV_per_atom": 55, "magnetic_order": "none"}, "run_times": {"this_property": ["Our DFT code, r²SCAN+rVV10 single point with Bader charges (6 atoms, 243 k-points): 25 s on 4 vCPUs (Intel Xeon)."]}}